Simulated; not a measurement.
{"formula": "CaZn6Si2", "space_group": "P4/mmm", "property": "orbital make-up of the electronic states", "method": {"name": "r²SCAN, with Löwdin's projections of the states", "program": "our DFT code", "known_error": "In our tests on 61 crystals, our DFT code and VASP agreed within 0.05 eV on a centre and 1 point on a share nine times in ten, but another choice of orbitals often changes a share by 10 to 60% of itself, and typically moves a centre by 0.1 eV, or by 0.3 for an early metal's d and 0.7 for a metal's p."}, "notes": ["Our DFT code projects the states on free atoms' orbitals, made orthogonal by Löwdin's method, and our own script averages over energy, so counts and shares are approximate.", "A shell's centre is the mean energy of the middle 80% of its filled states, over all its element's atoms, and its marks are the means around their 10% and 90% points. Its count includes its share of the bonds, so a formally empty shell has one too.", "In our tests against measurement (in arXiv:1505.05245 and arXiv:2007.11150), r²SCAN put the d states of Zn and Cd 1.6 to 3.2 eV too high.", "Energies are from the Fermi level, and states are counted down to −17 eV. A shell may have gaps between its marks, so its centre is a mean and needn't be a level. Weight in a distant band can pull a mark far out, and the centre too.", "Densities of states are of both spins, and are converged to about 5%, except beside narrow peaks and in dips. Those at the Fermi level are averaged over about 0.1 eV, so beside a steep edge they take in its tail.", "The empty d shell of Ca is projected on for the shares, and not for the counts.", "The d shell of Ca is wide enough to take in part of the neighbours' states, so its weight at the Fermi level can be too high."], "caution": "Some of these results are doubtful; see the notes after them.", "values": {"filled_shells": {"Zn 3d": {"electrons_per_atom": 10.0, "centre_eV": -8.16, "lower_mark_eV": -8.7, "upper_mark_eV": -7.6}, "Si 3p": {"electrons_per_atom": 3.9, "centre_eV": -3.81, "lower_mark_eV": -7.9, "upper_mark_eV": -1.3}}, "states_at_the_fermi_level_per_eV_per_atom": 0.24, "mean_states_per_eV_per_atom_in_ranges_from_the_fermi_level": {"−1.5 to 0 eV": 0.22, "−0.3 to 0 eV": 0.21, "0 to 0.3 eV": 0.28, "0 to 1.5 eV": 0.33}, "shares_at_the_fermi_level_percent": {"Si 3p": 22, "Ca 3d": 12, "Zn 3d": 2, "the rest": 64}, "states_at_the_fermi_level_per_eV_per_atom_of_its_element": {"Ca 3d": 0.27, "Zn 3d": 0.008, "Si 3p": 0.23}}, "structure": {"cell": {"a": 4.033, "c": 8.986}, "sites": [["Ca", "1a", 0, 0, 0], ["Zn", "1b", 0, 0, 0.5], ["Zn", "1d", 0.5, 0.5, 0.5], ["Zn", "4i", 0, 0.5, 0.2987], ["Si", "2h", 0.5, 0.5, 0.1342]], "relaxed_in": "r²SCAN", "starting_structure": "a calculated one from the Alexandria database"}, "ground_state": {"method": "r²SCAN", "program": "our DFT code", "energy_above_hull_meV_per_atom": 91, "magnetic_order": "none"}, "notes_on_the_results": {"notes": ["Within 1.5 eV of the Fermi level the density of states, per eV and atom and averaged over about 0.1 eV, is highest (0.40) at the upper end of that range. Within 1.5 eV of the Fermi level it is lowest (0.19) at −0.50 eV.", "The rest of the states lies in shells that aren't named, such as most elements' outer s, or in no orbital, as between the atoms. At the Fermi level it is so large that the named shells are a poor description. Most metals' empty p shells aren't projected on, so their neighbours' counts and shares take in part of that weight."]}, "run_times": {"this_property": ["Our DFT code, r²SCAN single point with density of states, 2 runs (9 atoms, 324 k-points, 2,048-point k-mesh for the density of states): 15 s each on 16 vCPUs (AMD EPYC).", "Of these, the runs added for the analysis of the shells (methods run: r²SCAN) used 4.0 vCPU-minutes.", "Of these, the runs added for the analysis of the Fermi level (methods run: r²SCAN) used 4.0 vCPU-minutes.", "A calculation may also rest on runs that weren't added for it."]}}